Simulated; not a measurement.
{"formula": "BaGdI4", "space_group": "C2/c", "property": "Mössbauer parameters", "of": {"nucleus": "155Gd"}, "method": {"name": "r²SCAN+rVV10", "program": "dft", "known_error": "In our tests its isomer shifts missed 17 measured ones by 0.02 mm/s on average, of a range of 0.7."}, "notes": ["The parameters are for atoms at rest. Velocities are for the γ ray of 86.5 keV. The coupling is eQVzz, for the ground level's tabulated quadrupole moment Q of +1270 mb (Stone, IAEA, INDC(NDS)-0833, 2021).", "The isomer shift is against a source in SmPd₃, from the density at the nucleus by a straight line that is fitted to the measured shifts of 17 sites. Thirteen of those sites are in closely related silicides, and none is in an oxide. In our tests on three metals, Vzz was 0.4 to 1.6 times the measured one.", "Spin–orbit coupling is left out, which can move the gradients at and beside Gd and I. In our tests it moved some heavy elements' by next to nothing, and Bi's in Bi₂Se₃ by over half.", "The gradients are those of the magnetic state, whose order, uneven filling of the orbitals or slight distortion can give a site a gradient or an asymmetry that the structure's symmetry forbids.", "The remaining notes are on the crystal's structure and ground state.", "The ground state's band edges weren't searched for again with spin–orbit coupling, so its gap with that may be too wide. The ground state's two gaps alone don't show whether spin–orbit coupling has inverted the bands.", "With spin–orbit coupling a gap in r²SCAN+rVV10 is usually too narrow, unless the bands are inverted, so it needn't be nearer the real one than the gap without.", "r²SCAN+rVV10 can choose the wrong magnetic order, or give one to a crystal that really has none."], "caution": "The crystal's structure or ground state is in some doubt; see the notes after the results.", "values": {"sites": {"Gd": {"isomer_shift_mm_per_s": 0.83, "quadrupole_coupling_mm_per_s": -7.06, "Vzz_1e21_V_per_m2": -16.0, "asymmetry": 0.1, "Vzz_axis": "along c (towards a neighbouring Gd)"}}}, "structure": {"cell": {"a": 10.181, "b": 14.952, "c": 7.169, "beta": 121.02}, "sites": [["Ba", "4e", 0, 0.1345, 0.25], ["Gd", "4e", 0, 0.4981, 0.25], ["I", "8f", 0.1145, 0.3274, 0.5871], ["I", "8f", 0.2087, 0.065, 0.7906]], "relaxed_in": "r²SCAN+rVV10", "starting_structure": "a calculated one from the Alexandria database"}, "ground_state": {"method": "r²SCAN+rVV10", "program": "dft", "energy_above_hull_meV_per_atom": 57, "magnetic_order": "antiferromagnetic"}, "notes_on_the_results": {"notes": ["No hyperfine field is given, since in our tests at Eu and Gd its contact part was 3 to 8 times the whole measured field.", "The remaining notes are on the crystal's structure and ground state.", "In r²SCAN+rVV10, a gap as narrow as this crystal's is often half the real one, or less."]}, "run_times": {"this_property": ["r²SCAN+rVV10 single point with electric field gradients (24 atoms, 48 k-points, spin-polarised): 5.4 min on 16 vCPUs (Intel Xeon)."]}}